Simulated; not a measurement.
{"formula": "KBiS2", "space_group": "R-3m", "property": "lattice thermal conductivity", "of": {"temperature_K": 300}, "method": {"name": "the phonons' Boltzmann equation with three-phonon, four-phonon and isotope scattering, and wave-like tunnelling between branches, on forces from r²SCAN+rVV10", "program": "The DFT code, phono3py 4.13 and FourPhonon 1.3, with our own scripts for the force constants", "known_error": "In our test of r²SCAN near 300 K on 7 crystals with such strongly damped phonons, it was typically a factor of 1.4 from the measured value, and mostly too low."}, "notes": ["The conductivity is a mean over directions, for the perfect lattice as it is at 0 K, whether or not that survives to this temperature.", "The force constants were fitted to the forces in 108 randomly displaced supercells, with Born charges found by perturbation theory with r²SCAN.", "The strongest bonds set the cubic forces' share, which says little of a loosely held atom.", "The carriers' medians are weighted by the heat that each mode carries, and that of the free path needn't be the product of the other two. These medians follow whichever modes still carry the heat, so more scattering can raise them.", "Branches are counted from the lowest at each wavevector.", "The phonons' mesh has 3,969 wavevectors, and a listed mode's share of the heat is that of all its equivalent wavevectors together. The modes nearest Γ also stand for the longer waves that the mesh misses, so their shares, and those of the lowest frequencies, depend on the mesh.", "Tunnelling between branches is in the conductivity, and is left out of the shares of the heat and of the medians.", "The grains' walls are taken to scatter every phonon. The values by axis within one grain have the bulk crystal's tunnelling.", "Wavevectors q are in the reciprocal axes of the conventional cell.", "The vibrations are calculated without spin–orbit coupling, which can shift them with such heavy atoms.", "The remaining notes are on the crystal's structure and ground state.", "Without spin–orbit coupling, the gap in r²SCAN+rVV10 of a compound of Pb, Bi or Po can be far wider than the real one, as it is in PbTe and Bi₂Te₃.", "With spin–orbit coupling a gap in r²SCAN+rVV10 is usually too narrow, so it needn't be nearer the real one than the gap without."], "caution": "Some of these results are doubtful; see the notes after them.", "structure": {"cell": {"a": 4.105, "c": 22.032}, "sites": [["K", "3a", 0, 0, 0], ["Bi", "3b", 0, 0, 0.5], ["S", "6c", 0, 0, 0.2382]], "relaxed_in": "r²SCAN+rVV10", "starting_structure": "a measured one from the Crystallography Open Database"}, "values": {"conductivity_W_per_m_K": 2.1, "conductivity_by_axis_W_per_m_K": {"a": 2.4, "b": 2.4, "c": 1.5}, "isotopically_pure_conductivity_W_per_m_K": 2.1, "conductivity_in_100_nm_grains_W_per_m_K": 1.7, "conductivity_by_axis_within_one_100_nm_grain_W_per_m_K": {"a": 2.0, "b": 2.0, "c": 1.1}, "frequency_below_which_heat_is_carried_in_100_nm_grains_cm-1": {"50%": 69, "90%": 146}, "percent_of_heat_by_the_lowest_three_branches_in_100_nm_grains": 62, "lattice_thermal_diffusivity_mm2_per_s": 1.4, "isochoric_heat_capacity_MJ_per_m3_K": 1.47, "heat_carriers": {"median_free_path_nm": 8.0, "median_speed_km_per_s": 1.9, "median_lifetime_ps": 4.6, "percent_of_heat_capacity_that_carries_half_the_heat": 4.0}, "frequency_below_which_heat_is_carried_cm-1": {"50%": 56, "90%": 139}, "percent_of_heat_by_frequency_cm-1": {"0 to 20": 20, "20 to 40": 19, "40 to 60": 14, "60 to 80": 14, "80 to 100": 11, "100 to 120": 7, "120 to 140": 6, "140 to 160": 4, "160 to 180": 2, "over 180": 4}, "percent_of_heat_by_branch": {"1": 14, "2": 30, "3": 26, "4": 11, "5": 5, "6": 4, "7 to 12": 10}, "modes_that_carry_the_most_heat": [{"branch": 3, "at": "q = (1/21, 0, 0)", "equivalent_wavevectors": 6, "frequency_cm-1": 19, "speed_km_per_s": 4.4, "lifetime_ps": 41, "percent_of_heat": 3.9}, {"branch": 3, "at": "q = (0, 0, 1/3)", "equivalent_wavevectors": 2, "frequency_cm-1": 19, "speed_km_per_s": 3.6, "lifetime_ps": 99, "percent_of_heat": 2.9}, {"branch": 2, "at": "q = (1/21, 0, 0)", "equivalent_wavevectors": 6, "frequency_cm-1": 11, "speed_km_per_s": 2.6, "lifetime_ps": 84, "percent_of_heat": 2.9}, {"branch": 2, "at": "q = (1/21, 0, 1/3)", "equivalent_wavevectors": 6, "frequency_cm-1": 15, "speed_km_per_s": 2.4, "lifetime_ps": 83, "percent_of_heat": 2.3}, {"branch": 1, "at": "q = (0, 1/21, 1/3)", "equivalent_wavevectors": 6, "frequency_cm-1": 16, "speed_km_per_s": 2.4, "lifetime_ps": 64, "percent_of_heat": 1.9}, {"branch": 1, "at": "q = (1/21, 0, 0)", "equivalent_wavevectors": 6, "frequency_cm-1": 11, "speed_km_per_s": 2.5, "lifetime_ps": 50, "percent_of_heat": 1.6}, {"branch": 1, "at": "q = (1/21, 0, 1/3)", "equivalent_wavevectors": 6, "frequency_cm-1": 13, "speed_km_per_s": 1.8, "lifetime_ps": 93, "percent_of_heat": 1.6}, {"branch": 3, "at": "q = (0, 1/21, 1/3)", "equivalent_wavevectors": 6, "frequency_cm-1": 25, "speed_km_per_s": 3.5, "lifetime_ps": 22, "percent_of_heat": 1.3}], "heat_capacity_weighted_anharmonic_linewidth_percent_of_frequency": 5.8, "cubic_forces_at_classical_thermal_displacements_percent_of_harmonic": 22, "four_phonon_percent_of_heat_carrying_phonons_scattering": 14, "tunnelling_percent_of_conductivity": 10}, "ground_state": {"method": "r²SCAN+rVV10", "program": "dft", "energy_above_hull_meV_per_atom": 0, "magnetic_order": "none"}, "notes_on_the_results": {"notes": ["The conductivity would be 16% higher without four-phonon scattering, and unchanged in the relaxation-time approximation.", "Our own correction for the longest sound waves, which phono3py's mesh samples poorly, gives 8% of the conductivity.", "Tunnelling isn't calculated again for the mean values without four-phonon scattering, with one isotope of each element and in grains, but is held at 0.21 W/(m K).", "By the fitted force constants, the lowest optical mode at Γ is 66 cm⁻¹, moving the atoms mostly perpendicular to c, with 43% of its kinetic energy on K, 32% on Bi and 25% on S; and the lowest mode of the waves that double the cell, at q = (0, 0, 3/2), is 29 cm⁻¹, moving the atoms mostly perpendicular to c, with 94% of its kinetic energy on Bi. Under 40 cm⁻¹ the fit can be off by tens of cm⁻¹, and can hide a weak instability.", "At 300 K its phonons are strongly damped. Heat then also shifts their frequencies, which is left out, and can change the value by a third or more.", "A separate calculation of its harmonic spectrum, by frozen waves, found no imaginary mode at its own wavevectors.", "The remaining notes are on the crystal's structure and ground state.", "Learned potentials relaxed some other structures of this formula and put them higher, and DFT didn't calculate them, so one may still be lower."]}, "run_times": {"this_property": ["Drawing of randomly displaced supercells: 1 s on 4 vCPUs (AMD EPYC).", "r²SCAN+rVV10 single point, 56 runs: from 7 s (20 atoms, 18 k-points) to 20 s (32 atoms, 24 k-points) on 16 vCPUs (AMD EPYC), summing to 10 min.", "r²SCAN+rVV10 single point, 56 runs: from 7 s (16 atoms, 2×2×2 k-mesh) to 23 s (24 atoms, 12 k-points) on 4 vCPUs (AMD EPYC), summing to 14 min.", "r²SCAN DFPT permittivity and Born charges with their ground state (4 atoms, 196 k-points, further k-points of its own for the field's response): 22 s on 4 vCPUs (AMD EPYC).", "phono3py and FourPhonon, phonon Boltzmann transport with three-phonon scattering and randomly sampled four-phonon processes, after a fit of force constants to given forces (4 atoms, 3,969 three-phonon q-points): 3.5 min on 16 vCPUs (AMD EPYC).", "Together these used 4.6 vCPU-hours."]}}